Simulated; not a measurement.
{"formula": "SrAl2O4", "space_group": "C2", "property": "large polarons", "method": {"name": "r²SCAN, by Fröhlich's model and Feynman's solution of it, from the band masses, the Born charges and the vibrations at Γ", "program": "dft", "known_error": "In our tests on six simple semiconductors and halides, the electrons' coupling lay within 20% of the value that follows from measurements in five (listed by Devreese, arXiv:cond-mat/0004497) and was half of it in CuCl (whose measured phonon we took from memory), and holes, edges of d or f bands and compounds of Pb, Bi or Po weren't tested."}, "notes": ["Masses are in electron masses, at the polar phonons' energy from each band edge, and α is the Fröhlich coupling. The model leaves out short-range forces, which can trap a carrier whatever its α.", "Here k is in the reciprocal vectors of the cell that is given.", "The remaining notes are on the crystal's structure and ground state.", "The gap in r²SCAN is typically 20 to 30% too narrow, by our tests."], "caution": "Some of these results are doubtful; see the notes after them.", "structure": {"cell": {"a": 8.974, "b": 5.069, "c": 8.502, "beta": 93.64}, "sites": [["Sr", "4c", 0.0126, 0, 0.2413], ["Al", "4c", 0.1659, 0.4799, 0.5529], ["Al", "4c", 0.1671, 0.5339, 0.9437], ["O", "2a", 0, 0.6722, 0], ["O", "2b", 0, 0.3044, 0.5], ["O", "4c", 0.1667, 0.6128, 0.7434], ["O", "4c", 0.1735, 0.1909, 0.9699], ["O", "4c", 0.1867, 0.7507, 0.4295]], "relaxed_in": "r²SCAN", "starting_structure": "a calculated one from the Materials Project"}, "values": {"electron_frohlich_coupling": 3.22, "electron_polaron_binding_meV": 158, "electron_polaron_mass_m_e": 0.87, "hole_frohlich_coupling": null, "hole_polaron_binding_meV": null, "hole_polaron_mass_m_e": null, "mean_longitudinal_polar_phonon_meV": 47}, "ground_state": {"method": "r²SCAN", "program": "dft", "energy_above_hull_meV_per_atom": 15, "magnetic_order": "none"}, "notes_on_the_results": {"notes": ["ε∞ is 2.75 and ε₀ is 10.7, and 1/ε∞ − 1/ε₀, as a mean over directions, is 0.264. The longitudinal polar modes that screen most lie between 16 and 116 meV. One mean stands for them only roughly.", "Electrons, at Γ: the conductivity mass is 0.44, and α uses ⟨√m⟩² = 0.44. Summed over the polar modes, α is 3.22, and with a mean phonon of 47 meV the length √(ħ/2mω) is 13.6 Å. The polaron is bound by 158 meV, and its mass is 0.87.", "Holes, at the zone-boundary point k = (0.5, 0.5, 0): the conductivity mass is 3.9, and α uses ⟨√m⟩² = 5.5. Summed over the polar modes, α is 11.18, and with a mean phonon of 47 meV the length √(ħ/2mω) is 3.8 Å. The polaron is bound by 764 meV, and its mass is 2600. With the band's anisotropy, the coupling is taken to add to the polaron's mass as α = 14.35 would in a round band. By direction and band, the masses run from about 2.2 to 22 or more, so one mass stands for them only roughly. The polaron's binding and mass are unsure, since so strongly coupled a carrier may well trap itself and hop, which a large polaron's model doesn't describe. None of these numbers for the holes counts as a value, since in r²SCAN another valley at a point near k = (1, 0.03, −0.5), or a flat stretch of the band, lies within 0.05 eV of their edge, and the model leaves that out.", "The remaining notes are on the crystal's structure and ground state.", "The crystal lies 15 meV per atom above another structure of this formula, a measured one (COD 2002284) in space group P2_1."]}, "run_times": {"this_property": ["r²SCAN DFPT Γ-point phonons, permittivity and Born charges with their ground state (14 atoms, 48 k-points, further k-points of its own for the field's response): 35 s on 16 vCPUs (AMD EPYC).", "r²SCAN single point with band energies, 2 runs (14 atoms, 48 k-points): 13 s (bands at 105 k-points) and 17 s (bands at 189 k-points) on 16 vCPUs (AMD EPYC).", "r²SCAN single point with band energies, 3 runs (14 atoms, 48 k-points): from 10 s (bands at 6 k-points) to 20 s (bands at 52 k-points) on 4 vCPUs (AMD EPYC), summing to 47 s.", "Together these used 20 vCPU-minutes."]}}